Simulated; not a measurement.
{"formula": "CuGaTeS", "space_group": "Cc", "property": "point defect", "of": {"defect": "Cu vacancy"}, "method": {"name": "r²SCAN supercell at one k-point, searched from several starting structures in PBEsol, corrected for its size, and set against HSE06's band edges", "program": "VASP 6.6.1, with our DFT code for the band edges and the permittivity, and pydefect 0.10.1 for the correction"}, "notes": ["Charges from +1 to −1 were calculated, in a supercell of 48 atoms whose images lie 10.6 Å apart. There, at one mean-value k-point, away from Γ, VASP relaxed six defect structures with PBEsol, and then, with r²SCAN, the best at each charge that the defect held. A relaxation stops, often at its first step in the second functional, once it is predicted to gain under 4 meV more in the first or 8 meV in the second, and that gain is counted. One that runs out of steps may have up to 50 meV left. The size correction (after Kumagai and Oba) uses a static permittivity of 11.8 to 12.9 by axis.", "The remaining notes are on the crystal's structure and ground state.", "r²SCAN puts Cu's and Ag's filled d levels too high, so such a compound's gap is typically 0.6 to 1.1 eV too narrow, and can close."], "caution": "Some of these results are doubtful; see the notes after them.", "values": {"host_band_gap_eV": 1.62, "stable_charges": [0, -1], "transition_levels": [{"charges": "0/-1", "above_valence_band_eV": 0.04, "below_conduction_band_eV": 1.59, "kind": "shallow acceptor"}], "formation_energy_with_fermi_level_at_valence_band_top_eV": {"0": 0.58, "-1": 0.61}, "formation_energy_with_fermi_level_in_mid_gap_eV": -0.2, "growth_for_these_energies": {"favours_the_defect": "most", "chemical_potentials_from_elements_at_0_K_eV": {"Cu": -0.35}, "in_equilibrium_with": ["the phases into which the crystal would decompose, in its place", "solid CuGaTe₂ from the Materials Project", "solid Ga₂Te₅ from the Materials Project", "solid CuGa₅Te₈ (structure by analogy)"]}, "opposite_growth": {"chemical_potentials_from_elements_at_0_K_eV": {"Cu": 0.0}, "in_equilibrium_with": ["the phases into which the crystal would decompose, in its place", "elemental Cu"], "adds_to_formation_energy_eV": 0.35}}, "structure": {"cell": {"a": 8.021, "b": 8.025, "c": 6.854, "beta": 124.91}, "sites": [["Cu", "4a", 0, 0.1517, 0], ["Ga", "4a", 0.0433, 0.3916, 0.4996], ["Te", "4a", 0.1456, 0.1189, 0.7502], ["S", "4a", 0.1524, 0.3752, 0.2495]], "relaxed_in": "r²SCAN", "starting_structure": "a calculated one from the Open Quantum Materials Database"}, "ground_state": {"method": "r²SCAN", "program": "our DFT code", "energy_above_hull_meV_per_atom": 40, "magnetic_order": "none"}, "notes_on_the_results": {"notes": ["Aligned by the mean electrostatic potential, HSE06's valence-band top lies 0.53 eV below r²SCAN's, and its conduction-band bottom 0.17 eV above r²SCAN's, whose gap is 0.92 eV with the supercell's settings. These values leave out spin–orbit coupling, which narrows the ground state's gap by 0.03 eV. Unless it is said below, a deep level stays put while those edges move, so its depth changes by that edge's shift.", "The level (0/−1) is shallow: no deeper state of its hole was found by a search that began in PBEsol, and a hydrogen-like model with a calculated band mass of 0.41 free-electron masses binds it by roughly 0.038 eV.", "At a charge of −1, its 2 nearest S (at first 2.29 Å away) move about 0.05 Å outwards, and its 2 nearest Te (at first 2.59 Å away) move about 0.1 Å inwards.", "These energies put the crystal 40 meV per atom above its competing phases of other formulas, so it is taken as level with them, which narrows the chemical potentials' range or fixes them.", "With the Fermi level less than 1.01 eV below the conduction-band bottom its energy is below zero, so it would form until it had pushed the Fermi level back."], "on_the_method": {"known_error": "This sort of defect wasn't checked systematically, but donors' levels deeper than 0.1 eV were 0.4 eV from measured ones on average, and anion vacancies' 0.6 eV; formation energies were 0.5 eV off for Schottky and Frenkel pairs, nearly all in halides, and a like calculation of neutral oxygen vacancies was 0.8 eV off."}}, "run_times": {"this_property": ["Our DFT code, r²SCAN single point (8 atoms, 60 k-points): 13 s on 4 vCPUs (AMD EPYC).", "Our DFT code, HSE06 single point with band energies (8 atoms, 80 k-points, bands at 4 k-points): 2.7 min on 16 vCPUs (AMD EPYC).", "Our DFT code, r²SCAN single point with band energies (8 atoms, 5×5×5 k-mesh, bands at 4 k-points): 18 s on 4 vCPUs (AMD EPYC).", "Our DFT code, r²SCAN DFPT Γ-point phonons, permittivity and Born charges with their ground state (8 atoms, 128 k-points, further k-points of its own for the field's response): 3.0 min on 16 vCPUs (AMD EPYC).", "pydefect, finite-size charge corrections, 5 runs: 2 to 3 s each on 4 vCPUs (AMD EPYC), summing to 14 s.", "Its runs, timed or not, include those on the perfect crystal, and any on an element, but not those behind its hull of competing phases."]}}